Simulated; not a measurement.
{"formula": "K2Mn2C12O12·2H2O", "space_group": "P2_1/c", "property": "band gap and magnetic moments under pressure", "method": {"name": "r²SCAN+rVV10, from cells of slightly less and more volume with the shape and atoms relaxed, at 0 K", "program": "dft", "known_error": "In our tests of r²SCAN on nine mostly stiff crystals without moments, the gap's dE/d ln V was on average 1.0 eV from the measured one and its dE/dP 7 meV per GPa, though a soft crystal's error per GPa can be many times that, and those tests say nothing of a magnet's slopes."}, "notes": ["The remaining notes are on the crystal's structure and ground state.", "Without a U, the gap in r²SCAN+rVV10 of a compound with moments on an open d shell can be several times too narrow.", "r²SCAN+rVV10 can choose the wrong magnetic order, or give one to a crystal that really has none."], "caution": "Some of these results are doubtful; see the notes after them.", "values": {"gap_slope_with_pressure_meV_per_GPa": null, "gap_slope_with_log_volume_eV": null, "least_direct_gap_slope_with_log_volume_eV": null, "log_moment_slope_with_log_volume": 0.04, "hydrostatic_bulk_modulus_GPa": 39.8}, "structure": {"cell": {"a": 8.354, "b": 10.812, "c": 9.303, "beta": 118.49}, "sites": [["K", "4e", 0.1153, 0.1746, 0.1238], ["Mn", "4e", 0.4161, 0.5967, 0.6825], ["H", "4e", 0.3724, 0.1132, 0.4796], ["H", "4e", 0.4154, 0.2522, 0.524], ["C", "4e", 0.0529, 0.5618, 0.9], ["C", "4e", 0.1162, 0.6167, 0.7872], ["C", "4e", 0.1212, 0.0108, 0.6685], ["C", "4e", 0.173, 0.5536, 0.0674], ["C", "4e", 0.2441, 0.0314, 0.8487], ["C", "4e", 0.3443, 0.6286, 0.1325], ["O", "4e", 0.0355, 0.7067, 0.7002], ["O", "4e", 0.2051, 0.522, 0.4479], ["O", "4e", 0.2473, 0.5557, 0.7873], ["O", "4e", 0.3242, 0.7346, 0.0702], ["O", "4e", 0.3733, 0.1074, 0.8873], ["O", "4e", 0.3879, 0.1744, 0.5615], ["O", "4e", 0.4938, 0.587, 0.2417]], "relaxed_in": "r²SCAN+rVV10", "starting_structure": "a measured one from the Crystallography Open Database"}, "ground_state": {"method": "r²SCAN+rVV10", "program": "dft", "energy_above_hull_meV_per_atom": 127, "band_gap_eV": 1.73, "magnetic_order": "antiferromagnetic"}, "notes_on_the_results": {"notes": ["With 2% less and more volume (steps of 0.02 in ln V), and the shape and atoms relaxed, in the same magnetic order, the pressure changes by +0.83 and −0.76 GPa, which is a bulk modulus of 39.8 GPa. Each 1% of volume changes a by 0.39%, b by 0.54% and c by 0.15%, and the angles too.", "The r²SCAN+rVV10 gap changes by −94 meV when squeezed and by +111 meV when stretched. Those make no single slope. The squeezed side alone gives a dE/d ln V of 4.69 eV and the stretched side 5.54, and neither counts as a result.", "The least direct gap changes by −102 meV when squeezed and by +117 meV when stretched. Those make no single slope. The squeezed side alone gives a dE/d ln V of 5.08 eV and the stretched side 5.85, and neither counts as a result.", "The integral of the spin density's size, which is 0.29 μB per atom, changes by −0.08% when squeezed and by +0.07% when stretched, so d ln m/d ln V is 0.04."]}, "run_times": {"this_property": ["r²SCAN+rVV10 relaxation in a fixed cell, 9 runs (68 atoms, 60 k-points, spin-polarised): from 2.9 min (8 steps) to 9.2 min (9 steps) on 16 vCPUs, summing to 53 min.", "r²SCAN+rVV10 single point with band energies, 3 runs (68 atoms, 60 k-points, bands at 27 k-points, spin-polarised): 2.0 to 2.2 min each on 16 vCPUs (Intel Xeon), summing to 6.3 min.", "Together these used 16 vCPU-hours."]}}